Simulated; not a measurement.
{"formula": "GdPt2Ge2", "space_group": "P4/nmm", "property": "Mössbauer parameters", "of": {"nucleus": "155Gd"}, "method": {"name": "r²SCAN", "program": "dft", "known_error": "In our tests its isomer shifts missed 17 measured ones by 0.02 mm/s on average, of a range of 0.7."}, "notes": ["The parameters are for atoms at rest. Velocities are for the γ ray of 86.5 keV. The coupling is eQVzz, for the ground level's tabulated quadrupole moment Q of +1270 mb (Stone, IAEA, INDC(NDS)-0833, 2021).", "The isomer shift is against a source in SmPd₃, from the density at the nucleus by a straight line that is fitted to the measured shifts of 17 sites. Thirteen of those sites are in closely related silicides, and none is in an oxide. In our tests on three metals, Vzz was 0.4 to 1.6 times the measured one.", "Spin–orbit coupling is left out, which can move the gradients at and beside Gd and Pt. In our tests it moved some heavy elements' by next to nothing, and Bi's in Bi₂Se₃ by over half.", "The gradients are those of the magnetic state, whose order, uneven filling of the orbitals or slight distortion can give a site a gradient or an asymmetry that the structure's symmetry forbids.", "The remaining notes are on the crystal's structure and ground state.", "r²SCAN can choose the wrong magnetic order in a metal."], "caution": "The crystal's structure or ground state is in some doubt; see the notes after the results.", "values": {"sites": {"Gd": {"isomer_shift_mm_per_s": 0.69, "quadrupole_coupling_mm_per_s": 1.54, "Vzz_1e21_V_per_m2": 3.5, "asymmetry": 0.25, "Vzz_axis": "along c"}}}, "structure": {"origin_choice": 2, "cell": {"a": 4.313, "c": 9.997}, "sites": [["Gd", "2c", 0.25, 0.25, 0.2513], ["Pt", "2a", 0.75, 0.25, 0], ["Pt", "2c", 0.25, 0.25, 0.625], ["Ge", "2b", 0.75, 0.25, 0.5], ["Ge", "2c", 0.25, 0.25, 0.8682]], "relaxed_in": "r²SCAN", "starting_structure": "a calculated one from the Open Quantum Materials Database"}, "ground_state": {"method": "r²SCAN", "program": "dft", "energy_above_hull_meV_per_atom": 15, "magnetic_order": "antiferromagnetic"}, "notes_on_the_results": {"notes": ["No hyperfine field is given, since in our tests at Eu and Gd its contact part was 3 to 8 times the whole measured field.", "The remaining notes are on the crystal's structure and ground state.", "The crystal lies 15 meV per atom above another structure of this formula, one built by analogy with a form of LaPt₂Ge₂, in space group P2_1/c.", "In its magnetic order, a distortion strains the crystal by up to 0.2%, which is averaged out in the structure that is given."]}, "run_times": {"this_property": ["r²SCAN single point with electric field gradients, 2 runs (20 atoms, spin-polarised): 2.5 min (240 k-points) and 3.7 min (512 k-points) on 16 vCPUs (AMD EPYC)."]}}